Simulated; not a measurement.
{"step": "CCN* → C2* + N*", "face": "γ-TiAl(110)", "about": "Part of a survey of atoms and small clusters of C, B, Si and P, some with N or O, which a precursor or co-reactant might leave in the thermal atomic layer deposition of TiAl on itself. The slab was cut from the crystal at rev-vdW-DF2's lattice (a = 2.808, c = 4.064 Å), and is 8.4 Å thick, with its lowest 57% of atoms held and Al outermost. Its indices are those of the usual four-atom cell, whose a is √2 times that one. In rev-vdW-DF2 it had the lowest surface energy, by only 1 to 3%, of 8 endings of 5 low-index faces that aren't polar, each in its smallest cell, at chemical potentials midway between those of the film's equilibria with its two neighbouring solids. In rev-vdW-DF2's tests of this slab with Cl, CO and an adatom, a finer k-mesh than the energies' moved an energy of adsorption by up to 0.02 eV (1.3%), a wider cell (where the site was the same) by 0.02 eV (1.4%), and more held layers by 0.09 eV (6.0%), where the percentages are of those energies' mean size. The film is taken to be this form of the crystal, though it may grow in another, or be amorphous. The clean slab has no moment in rev-vdW-DF2, but r²SCAN+rVV10 has a magnetic state that is 5 meV an atom lower, which isn't used.", "method": "Plane-wave PAW DFT in our DFT code. rev-vdW-DF2 made the structures and vibrations, from starts that learned potentials proposed, and r²SCAN+rVV10, optB88-vdW and RPBE are single points on those structures. optB88-vdW is close kin to rev-vdW-DF2, so their agreement shows little, and RPBE has no dispersion, so it binds large fragments too weakly. A star marks what is adsorbed. Each fragment is alone in its cell on a clean face, where a film that grows is crowded and rough. Energies are electronic, with no zero-point energy unless they say so. The slab is Al48Ti36, with its lowest 48 atoms held, in a cell of 1.37 nm² by 22.5 Å, with a dipole correction. Its k-mesh is 2×2 shifted for structures and 3×3 for energies, which are extrapolated from a Gaussian smearing of 0.2 eV. Each energy had a search for lower electronic states. rev-vdW-DF2's also tested for a magnet, and the other methods have spin only where it found one. Wavenumbers are with the slab held still, so by the reduced mass the stretch of a bond to one of its atoms is too low, by up to about half where that atom is much the lighter. Reactants and products are each at their lowest found, and apart, from runs that aren't among those timed here. Atoms count as bonded within 1.22 times the sum of their covalent radii plus 0.1 Å, and hollows of different stacking aren't told apart.", "search": "The learned potential PET-MAD began 18 scans and 40 guesses with the bonds half made, and refined the lowest, which it also tried at 24 other places. Another learned potential climbed from 32 copies of the lowest tops. DFT tried 1 of the lowest paths, and a lower one may exist. Moves between sites and conformers are taken to be faster than the step. One calculator jumped between all these structures, which is the likely cause of any warning on its trajectory's energy.", "known_errors": ["Against 15 barriers of small molecules on Ru, Rh, Ir and NiAl, derived from measurements (three are those of functionals that match molecular beams, one of them RPBE), the mean absolute error was 0.41 eV (46% of the mean size) in rev-vdW-DF2, 0.50 (55%) in r²SCAN+rVV10, 0.35 (39%) in optB88-vdW and 0.16 (18%) in RPBE. On average rev-vdW-DF2 put the 7 from the gas 0.56 eV (77%) too low, the 5 splittings on the surface 0.29 eV (31%) too low and the 3 recombinations 0.28 eV (22%) too high. In rev-vdW-DF2, 29 differences between them of over 0.2 eV (0.87 on average) were 58% off, and 86% had the right sign. So rev-vdW-DF2 missed our pass mark (0.2 eV and 25%, with differences under 50% off and 85% right in sign). RPBE met it. Trends between faces are barely tested. No measured case had a halogen, a precursor or a large ligand, or was on Mo or a silicide.", "No measured case had B, Si, P, a bare cluster or a C–C scission, and the error in an energy of formation grows with each atom.", "A random 162 steps were searched again on PET-MAD alone, about three times as hard and from another seed. In rev-vdW-DF2 its top was over 0.1 eV lower (about 14% of a typical barrier) in 24, and that much higher in 11. Only 10 of the lower ones were converged saddles that lead to the products, and those were at most 0.5 eV lower.", "As a test of the program alone, VASP made r²SCAN+rVV10 single points on the same structures for 1099 steps of smaller fragments without spin. Its barriers differed from our DFT code's by a mean 0.004 eV (0.6% of their mean size), and by at most 0.03."], "outcome": "The top is a saddle that was converged on DFT's forces, with a negative curvature along its mode. DFT relaxations from its two sides gave the structures before and after it. Those could stop at 0.05 eV/Å, so either may be a shelf and no true minimum.", "top_above_the_reactants_eV": {"rev-vdW-DF2": 0.54, "r²SCAN+rVV10": 0.54, "optB88-vdW": 0.48, "RPBE": 0.57, "range": "0.09 eV, 17% of their mean size (0.06 eV without RPBE)"}, "reaction_energy_eV": {"rev-vdW-DF2": -0.8, "r²SCAN+rVV10": -0.87, "optB88-vdW": -0.96, "RPBE": -0.69, "range": "0.27 eV, 33% of their mean size (0.16 eV without RPBE)", "signs": "agree"}, "rates": {"about": "By transition-state theory, at kT/h over the highest in free energy of the top and the two sides, with no tunnelling, diffusion or count of equivalent paths. Where two fragments meet, a constant is per site, and is to be multiplied by both coverages. The adsorbate's atoms vibrate harmonically on a rigid slab, with imaginary modes and those under 50 cm⁻¹ raised to that, which understates the entropy of what is loosely bound.", "°C": [200, 300, 400], "forward": {"rev-vdW-DF2_zero_point_change_to_the_top_eV": -0.05, "rev-vdW-DF2_prefactor_over_the_top_at_300_°C_per_s": "1.0e+13", "log10_rate_constant_per_s": {"rev-vdW-DF2": [7.7, 8.7, 9.4], "r²SCAN+rVV10": [7.8, 8.7, 9.4], "optB88-vdW": [8.4, 9.2, 9.8], "RPBE": [7.4, 8.4, 9.2], "range": [1.0, 0.8, 0.6], "range_without_RPBE": [0.7, 0.5, 0.4]}}, "backward": {"rev-vdW-DF2_zero_point_change_to_the_top_eV": -0.04, "rev-vdW-DF2_prefactor_over_the_top_at_300_°C_per_s": "4.5e+12", "log10_rate_constant_per_s": {"rev-vdW-DF2": [-1.2, 1.3, 3.0], "r²SCAN+rVV10": [-2.0, 0.6, 2.4], "optB88-vdW": [-2.3, 0.4, 2.2], "RPBE": [-0.3, 1.9, 3.6], "range": [2.0, 1.5, 1.4], "range_without_RPBE": [1.1, 0.9, 0.8]}}}, "in_rev-vdW-DF2": {"apart": {"CCN*": "C to 2 Al and 2 Ti; C to 2 Al and 1 Ti; N to 2 Al and 2 Ti", "C2*": "C to 1 Al and 2 Ti (×2)", "N*": "N to 2 Al and 2 Ti"}, "along_the_path": {"before": {"eV_against_the_top_on_the_structures_mesh": -0.54, "parting_C2–N3_Å": 1.41, "bonded": "C to 2 Al and 2 Ti; C to 2 Al and 1 Ti; N to 2 Al and 2 Ti"}, "top": {"eV_against_the_top_on_the_structures_mesh": 0.0, "parting_C2–N3_Å": 1.9, "bonded": "C to 2 Al and 2 Ti; C to 2 Al and 1 Ti; N to 2 Al and 2 Ti"}, "after": {"eV_against_the_top_on_the_structures_mesh": -0.41, "parting_C2–N3_Å": 2.53, "bonded": "C to 2 Al and 2 Ti; C to 2 Al and 1 Ti; N to 2 Al and 2 Ti"}}, "at_the_top": {"bonds_to_the_slab_Å": {"C1–Al(s)": [2.09, 2.13], "C1–Ti(s)": [2.18, 2.19], "C2–Al(s)": [2.01, 2.12], "C2–Ti(s)": [2.27], "N3–Al(s)": [1.91, 2.1], "N3–Ti(s)": [1.97, 2.07]}, "own_bonds_Å": {"C1–C2": 1.37}, "bader_charge_e": -4.17, "bader_charges_e": {"C1": -1.43, "C2": -1.0, "N3": -1.74}, "work_function_eV": {"clean": 4.29, "with_it": 4.28}, "d_band_centre_of_the_bonded_atoms_when_clean_eV": 1.13, "largest_move_of_a_slab_atom_Å": 0.23, "wavenumbers_cm-1": "416i 315 346 361 440 452 494 591 1252", "structure_Å": "C1 0.00 0.00 0.30; C2 -0.63 -1.16 0.68; N3 0.23 -2.71 0.02; Ti(s) 0.11 1.55 -1.23; Ti(s) 0.05 -1.28 -1.47; Al(s) 2.12 0.15 0.11; Al(s) -2.06 0.29 0.07; Al(s) -1.87 -2.67 0.21; Ti(s) 0.01 -4.13 -1.33; Al(s) 2.14 -2.72 0.11"}}, "run_times": ["a search for a fragment's poses with the learned potential PET-MAD (87 atoms): 453 s on 16 vCPUs (AMD EPYC).", "a search for a step's saddles with the learned potential PET-MAD (87 atoms): 457 s on 16 vCPUs (AMD EPYC).", "rev-vdW-DF2 search for a saddle and its ends in our DFT code, with the learned potential PET-MAD choosing the steps (87 atoms): 316 s on 16 vCPUs (AMD EPYC).", "rev-vdW-DF2 relaxation of a slab in our DFT code (84 atoms): 24 s on 16 vCPUs (AMD EPYC).", "rev-vdW-DF2 single point on a slab in our DFT code, with a search for lower electronic states, 3 runs (84 to 87 atoms): 16 to 336 s each on 16 vCPUs (AMD EPYC).", "r²SCAN+rVV10 single point on a slab in our DFT code, with a search for lower electronic states, 2 runs (84 to 87 atoms): 80 to 120 s each on 16 vCPUs (AMD EPYC).", "optB88-vdW single point on a slab in our DFT code, with a search for lower electronic states, 2 runs (84 to 87 atoms): 35 to 44 s each on 16 vCPUs (AMD EPYC).", "RPBE single point on a slab in our DFT code, with a search for lower electronic states, 2 runs (84 to 87 atoms): 23 to 26 s each on 16 vCPUs (AMD EPYC).", "searches for saddles and their ends with a learned potential, and not DFT (87 atoms): 18 s on one shared H100.", "rev-vdW-DF2 force constants of an adsorbate by finite differences in our DFT code (87 atoms): 245 s on 16 vCPUs (AMD EPYC)."]}